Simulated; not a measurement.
{"formula": "Sr2PaN3", "space_group": "Fddd", "property": "Bader charges", "method": {"name": "r²SCAN, with Bader's analysis of the density", "program": "our DFT code", "known_error": "In our tests on over 100 crystals, our DFT code's and VASP's mean charges of an element differed by 0.01 e in the median, and by about 0.3 e at most, in perchlorates, where our DFT code's match a calculation with all the electrons."}, "notes": ["A Bader charge is not an oxidation state: in a salt it's usually smaller, and in an alloy it also counts how the atoms share the space.", "Our own script averages the atoms' charges, and gives any maximum of the density on a bond between two like atoms of a non-metal or metalloid to those atoms.", "The values leave out spin–orbit coupling.", "The remaining notes are on the crystal's structure and ground state.", "Few compounds of Pa have been made, so a missing competing phase is likelier than usual.", "The gap in r²SCAN is typically 20 to 30% too narrow, by our tests.", "With spin–orbit coupling a gap in r²SCAN is usually too narrow, so it needn't be nearer the real one than the gap without."], "structure": {"origin_choice": 2, "cell": {"a": 7.342, "b": 10.366, "c": 21.828}, "sites": [["Sr", "16g", 0.125, 0.125, 0.0428], ["Sr", "16g", 0.125, 0.125, 0.3742], ["Pa", "16g", 0.125, 0.125, 0.5414], ["N", "16e", 0.4223, 0.125, 0.125], ["N", "32h", 0.1043, 0.352, 0.7181]], "relaxed_in": "r²SCAN", "starting_structure": "a calculated one from the Alexandria database"}, "values": {"mean_charges_e": {"Sr": 1.44, "Pa": 2.48, "N": -1.78}, "mean_basin_volumes_Å3": {"Sr": 17.6, "Pa": 17.2, "N": 17.1}}, "ground_state": {"method": "r²SCAN", "program": "our DFT code", "energy_above_hull_meV_per_atom": 0, "magnetic_order": "none"}, "run_times": {"this_property": ["Our DFT code, r²SCAN single point with Bader charges (24 atoms, 96 k-points): 36 s on 16 vCPUs (Intel Xeon)."]}}